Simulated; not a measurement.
{"film": "amorphous In–Ga–Zn oxide (In:Ga:Zn = 2:1:1)", "defect": "one F in place of an O", "series": "F atoms in place of O in amorphous In–Ga–Zn oxide (In:Ga:Zn = 2:1:1), from site to site", "method": "Plane-wave PAW DFT in our DFT code, at the one k-point (¼, ¼, ¼) and at the film's own fixed lattice. r²SCAN found the structures, with the middle of a smooth cutoff at 330 eV in the searches and then at 540 eV. HSE06, DD-PBE0 and HISS are single points at those structures, at 510 eV. DD-PBE0 has 1/ε∞ = 0.267 of exact exchange, by the film's calculated ε∞, and HISS is a double range-separated hybrid. An even number of electrons was relaxed without spin, and then tested for a lower magnetic state in r²SCAN, but not in the hybrids. \"HSE06, relaxed\" is no single point, but has each structure converged again in HSE06. At each charge DFT relaxed starting structures about the site. Where a first round of those gave a form of the wanted sort, with an even number of electrons, a learned potential proposed more. The lowest form of that sort was taken, which needn't be the lowest in the cell. Where hops were searched, it then settled, step by step, into any lower minimum that it reaches with its charge kept, either over less than 0.2 eV or, if that minimum is no hop away, by a way no higher than its lowest hop. The film wasn't annealed about it. At +1 it's the ion F⁻ at the chosen O's site, or within 2.5 Å of it. At −1, r²SCAN searched for a form that traps two further electrons on metals, of which one lies within 4.2 Å of that site or of the ion. Where there is none, or the level (+1/−1) lies over the conduction edge, it's a shallow donor as far as this search shows, and any such trap is at most metastable. Its starts had the ion at or beside its site, so that form and level are for an ion that has had no time to diffuse away. Parting into a neutral vacancy and a distant ion is often lower, and is estimated apart, where both were calculated. That adds the vacancy's formation energy to that of the added ion that is its cell's lowest in r²SCAN, with no interaction or barrier. Charge 0 wasn't searched, since all three traps of one electron that we tested gave it to the band in a larger cell. A formation energy has the Fermi level at the same method's conduction edge, counts F from ½F₂ and O from ½O₂ at rest, and has Kumagai and Oba's correction for a charge's images. A level (q/q′) is the Fermi level at which those charges' lowest forms tie. Unless they say otherwise, levels are counted from the same method's conduction edge in the perfect cell, with its atoms at rest, so a positive one is in the band. The valence edge is that cell's highest filled level, and a level under it means that the holes would rather be in the band. Two charges' forms may lie at different places, and what is calculated from both then includes the energy of that move. The edges are from a 2×2×2 mesh through Γ. Electrons that spread over more than a quarter of the atoms are the band's, and give no value. Atoms' charges and spins, lengths and harmonic wavenumbers are r²SCAN's, the last with all but the defect's own atoms held. A free energy adds the ideal gases, those atoms' modes and an O₂'s spin states, less the chosen O's three modes for each O of the film that those atoms include or replace, and no other change in the film's vibrations or edges. To see whether the glass itself had relaxed, each of r²SCAN's forms was undone and relaxed, which can miss a gain. A form one hop away wasn't, and may include one. It's the end of a hop that was recorded, and others may end lower. In, Ga and Zn count as bonded to O, F or N within 2.65, 2.35 and 2.5 Å, and to Cl within 0.35 more. Two anions are bonded within 2.1 Å, or 2.3 with Cl. A metal's count of O leaves out an added O₂. Its bond to O is broken or made if it passes that length by 0.15 Å on both sides. Coordinates are in Å from the middle of the defect's anions, or from the O that has most of a lone hole, as are a form's distances to the chosen site and to other forms. The film's change leaves out any atom that is added or taken out, with its bonds.", "film's_making": "The film is modelled by 8 cubic, periodic and stoichiometric cells of 171 atoms, with no surface and no hydrogen of their own. A learned potential cooled each from a melt, at 10 K/ps from 1,900 to 700 K, at no pressure. r²SCAN relaxed the cells to zero pressure, though a cube keeps a shear stress of about 1 GPa, and aged them: it put a vacancy (neutral, and +2) or a proton at each O, or a hydride beside each metal atom, relaxed, undid that and relaxed again, and kept any form that was over 0.04 eV lower with no O–O or metal–metal bond. A wider search can still find lower ones. A sputtered or ALD film isn't made so, and its structure may differ.", "known_errors": "At 30 sites of ten such defects in three compositions, r²SCAN's search was repeated with up to twice the starts and other random shakes. Of their 55 forms, 51 kept their energy within 0.05 eV. The other four differed by 0.3 to 0.5 eV (20 to 35% of r²SCAN's mean gap), two each way, so a search can miss a lower form. The two that fell were among the five traps beside F or Cl, so the level (+1/−1) may well be too high, there by 0.15 eV. In cells four times as large, relaxed again in r²SCAN at the lower cutoff and with no new search, 55 formation energies moved by 0.13 eV, and 39 levels by 0.12 (root mean squares; both about 9% of that gap). Those of charged added O, of two holes and of two trapped electrons moved by up to 0.5. At the same structures, 16 r²SCAN levels differed in VASP by 0.04 eV, and 47 formation energies by 0.08 (root mean squares; 3 and 6% of that gap). From each method's conduction edge, 27 two-electron levels of added O, and of N, F or Cl in an O's place, lay on average 0.60 eV higher in r²SCAN than in the RPA with G₀W₀'s edge, and 0.42 higher in HSE06 (20 and 14% of G₀W₀'s gap). DD-PBE0's and HISS's differed from the RPA's by 2 and 4% of it (root mean squares).", "lab_check": "No energy or level of this defect in an amorphous film was compared with a measurement, so those and their trends with composition are unchecked. In crystals, the enthalpies of making ZnF₂ and GaF₃ from their metals' oxides and F₂, with O₂ given off, were compared with measured ones, at 298 K and with r²SCAN's harmonic modes. HSE06's were 2.5% off (0.05 eV for each F; a root mean square), within our bar of 0.2 eV, r²SCAN's and DD-PBE0's 3%, and HISS's 6%. In crystalline In₂O₃ and ZnO, r²SCAN's search found no form that traps further electrons. That agrees with measured films of In₂O₃ and (Mg,Zn)O, in which F is a shallow donor, though most of their F gives no carrier. HSE06's gap of amorphous InGaZnO₄ is 21% under measured ones, and DD-PBE0's and HISS's are 8 to 9% over.", "cell": {"atoms": "In36 Ga18 Zn18 O99", "side_Å": 13.19, "film's_density_g/cm³": 6.1}, "site": "cell 5, site 77 (In2Zn2), an O that was chosen at random, apart from its cell's others", "that_O_in_the_perfect_film": {"its_metals_(and_how_many_O_each_has)": "Zn at 1.99 Å (5 O), Zn at 2.02 Å (4 O), In at 2.15 Å (6 O), In at 2.17 Å (6 O)", "Bader_charge_e": -1.3, "electron's_potential_energy_over_the_mean_at_O_eV": -0.05, "atoms_within_3.5_Å_of_it_xyz": "O 0.00 0.00 0.00; Zn 1.38 -1.14 0.86; Zn 0.48 0.66 -1.85; In -0.11 1.40 1.63; In -1.94 -0.66 -0.70; O -1.45 0.72 -2.24; O 1.71 0.24 2.35; O -1.20 2.70 0.27; O 1.55 -2.60 -0.33; O -1.60 0.25 2.67; O 1.46 2.26 -1.63; O 0.20 -2.07 2.51; O 3.26 -0.35 -0.14; O -2.36 -2.28 0.56; O 1.65 -0.47 -2.93; O 1.57 2.88 1.00; O -3.31 0.92 0.05; Zn -1.76 -1.80 2.39"}, "cell's_gap_eV": {"r²SCAN": 1.26, "HSE06": 2.34, "DD-PBE0": 3.2, "HISS": 3.25, "HSE06, relaxed": 2.39}, "calculated_static_permittivity_in_the_correction": 13.8, "charges": [{"charge": "+1", "starting_structures": "23", "it_is": "a fluoride ion", "its_anions": [{"atom": "F", "its_metals_(and_how_many_O_each_has)": "Zn at 2.15 Å (4 O), In at 2.27 Å (5 O), In at 2.30 Å (5 O), Zn at 2.35 Å (3 O)", "Bader_charge_e": -0.81}], "from_the_chosen_site_Å": 0.02, "film's_change": {"furthest_move": "Zn by 0.33 Å"}, "atoms_within_3.5_Å_xyz": "F 0.00 0.00 0.00; Zn 1.54 -1.18 0.93; In -0.09 1.47 1.73; In -2.04 -0.69 -0.79; Zn 0.46 0.78 -2.17; O -1.44 0.71 -2.24; O 1.67 0.25 2.34; O -1.18 2.65 0.30; O 1.49 -2.56 -0.33; O -1.58 0.27 2.66; O 1.44 2.25 -1.62; O 0.21 -2.04 2.49; O 3.21 -0.36 -0.13; O -2.34 -2.25 0.55; O -3.29 0.90 0.04; O 1.56 2.88 1.02; O 1.65 -0.47 -2.97; Zn -1.76 -1.80 2.39; In 3.02 1.75 -0.14", "its_own_atoms'_wavenumbers_cm⁻¹": [313, 262, 195], "formation_energy_eV": {"r²SCAN": -1.01, "HSE06": -0.79, "DD-PBE0": -0.42, "HISS": -0.42, "HSE06, relaxed": -0.76}, "of_which_the_images'_correction_in_r²SCAN_eV": 0.12, "to_add_for_a_free_energy_eV": {"against": "1 bar of F₂ and 0.2 bar of O₂", "100 °C": -0.08, "400 °C": -0.14}}, {"charge": "−1", "starting_structures": "38, of which 24 shared their charge with a band, or had no bond to hold it", "it_is": "a fluoride ion, with two electrons trapped near it", "its_anions": [{"atom": "F", "its_metals_(and_how_many_O_each_has)": "Zn at 2.09 Å (4 O), In at 2.23 Å (5 O), Zn at 2.25 Å (3 O), In at 2.58 Å (4 O)", "Bader_charge_e": -0.82}], "trapped_electrons": {"of_the_highest_filled_level": "In with 4 O has 17% (and gains 0.55 e), In with 4 O has 17% (and gains 0.48 e)", "closest_of_those_metals": "In–In at 2.88 Å, against 3.82 in the perfect film"}, "from_the_chosen_site_Å": 0.22, "film's_change": {"furthest_move": "O by 1.19 Å", "move_over_0.5_Å": "4 O and 1 In", "bonds_broken": "2 In–O", "bonds_made": "4 In–O and 1 Zn–O"}, "atoms_within_3.5_Å_xyz": "F 0.00 0.00 0.00; Zn 1.46 -1.19 0.92; In -0.25 1.41 1.72; Zn 0.24 0.70 -2.13; In -1.70 -1.39 -1.35; O 1.55 0.24 2.32; O -1.69 0.68 -2.16; O -1.48 2.42 0.28; O 1.46 -2.62 -0.30; O 1.28 2.18 -1.63; O 3.10 -0.37 -0.17; O -1.79 0.28 2.62; O 0.06 -2.04 2.50; O -2.38 -2.27 0.44; O 1.34 2.86 1.02; In 2.90 1.75 -0.17; O 1.58 -0.37 -3.03; Zn -1.90 -1.78 2.30", "its_own_atoms'_wavenumbers_cm⁻¹": [313, 282, 161], "trapped_electrons'_Kohn–Sham_level_from_the_conduction_edge_eV": {"r²SCAN": -0.42, "HSE06": -1.01, "DD-PBE0": -1.79, "HISS": -1.51}, "formation_energy_eV": {"r²SCAN": -0.12, "HSE06": -0.31, "DD-PBE0": -0.67, "HISS": -0.48}, "of_which_the_images'_correction_in_r²SCAN_eV": 0.03, "to_add_for_a_free_energy_eV": {"against": "1 bar of F₂ and 0.2 bar of O₂", "100 °C": -0.08}}], "between_the_charges'_forms_in_r²SCAN_Å": {"+1 and −1": 0.2}, "levels_from_the_conduction_edge_eV": {"(+1/−1)": {"r²SCAN": 0.44, "HSE06": 0.24, "DD-PBE0": -0.12, "HISS": -0.03}}, "stablest_of_these_charges_at_the_conduction_edge,_before_any_hop": {"r²SCAN": "+1", "HSE06": "+1", "DD-PBE0": "−1", "HISS": "−1"}, "those_methods_agree_on_it": false, "formation_energy_of_this_site's_bare_vacancy,_before_any_settling_elsewhere,_by_charge_eV": {"+2": {"r²SCAN": 4.24, "HSE06": 4.49, "DD-PBE0": 5.28, "HISS": 5.64, "HSE06, relaxed": 4.52}, "0": {"r²SCAN": 4.13, "HSE06": 3.9, "DD-PBE0": 3.95, "HISS": 4.33, "HSE06, relaxed": 3.89}}, "energy_of_filling_it_from_½F₂,_with_electrons_at_the_conduction_edge_eV": {"from charge 0 to +1": {"r²SCAN": -5.14, "HSE06": -4.68, "DD-PBE0": -4.37, "HISS": -4.75, "HSE06, relaxed": -4.65}, "from charge +2 to +1": {"r²SCAN": -5.24, "HSE06": -5.27, "DD-PBE0": -5.7, "HISS": -6.06, "HSE06, relaxed": -5.27}}, "if_it_parts_into_that_vacancy_and_a_distant_ion": {"added_ions_compared_in_this_cell": 2, "formation_energy_of_the_lowest_at_−1_eV": {"r²SCAN": -3.33, "HSE06": -3.23, "DD-PBE0": -3.61, "HISS": -3.71, "HSE06, relaxed": -3.26}, "its_sum_with_the_neutral_vacancy's_eV": {"r²SCAN": 0.8, "HSE06": 0.67, "DD-PBE0": 0.33, "HISS": 0.62, "HSE06, relaxed": 0.63}, "that_sum_over_the_searched_form_at_−1_eV": {"r²SCAN": 0.92, "HSE06": 0.98, "DD-PBE0": 1.0, "HISS": 1.1}, "level_(+1/−1)_with_that_sum,_from_the_conduction_edge_eV": {"r²SCAN": 0.9, "HSE06": 0.73, "DD-PBE0": 0.38, "HISS": 0.52, "HSE06, relaxed": 0.69}}, "notes": ["At charge −1, in r²SCAN, the highest filled level lies within 0.55 eV of the conduction edge, so in a larger cell the band may take its electrons.", "At charge −1, relaxing in HSE06 led to another structure, with a move of 0.5 Å, so that has no value.", "At charge −1, the film doesn't go back once the defect is undone, but in r²SCAN stays 0.15 eV over where it began.", "In r²SCAN and HSE06 it's a shallow donor here, unless the ion can leave its site behind, and this form at −1 is at most metastable."], "note_on_the_runs": "A run of rough relaxations has up to four, with the time of all and the steps of the longest.", "run_times": ["rough r²SCAN relaxations of a search, in our DFT code, 26 runs (171 atoms): 87 to 2,900 s each on 4 vCPUs (AMD EPYC, Intel Xeon).", "relaxations with a learned potential, and not DFT (171 atoms): 6 s on one shared H100.", "r²SCAN relaxation and single point, in our DFT code, 4 runs (171 atoms): 189 to 405 s each on 8 vCPUs (AMD EPYC, Intel Xeon).", "single points in HSE06, DD-PBE0, HISS, with the search for lower states, in our DFT code, 3 runs (171 atoms): 45 to 50 s each on one H100.", "HSE06 relaxation and single point, in our DFT code, 2 runs (171 atoms): 26 to 27 s each on one H100.", "r²SCAN force constants by finite differences, in our DFT code, 3 runs (171 atoms): 168 to 388 s each on 8 vCPUs (AMD EPYC, Intel Xeon).", "the molecule F₂ in each method, with its modes, in our DFT code (2 atoms): 270 s on 8 vCPUs (AMD EPYC).", "the molecule O₂ in each method, in our DFT code (2 atoms): 291 s on 8 vCPUs (AMD EPYC).", "rough r²SCAN relaxations of a search, in our DFT code (171 atoms): 49 s on 8 vCPUs (AMD EPYC).", "HSE06 relaxation and single point, in our DFT code (171 atoms): 23 s on one H200.", "single points in r²SCAN, HSE06, DD-PBE0, HISS, with the search for lower states, in our DFT code (171 atoms): 144 s on one H200.", "single points in HSE06, with the search for lower states, in our DFT code (171 atoms): 37 s on one H200."]}